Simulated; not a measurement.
{"material": "amorphous Zr₄₀Cu₃₅Al₁₅Ni₁₀", "nominal_atomic_percent": {"Al": 15, "Cu": 35, "Ni": 10, "Zr": 40}, "how_its_cells_were_made": "The learned potential PET-MAD-S 1.6 cooled 6 melts of about 100 atoms (starting temperature 2000 to 2300 K) at 22 to 26 K/ps, with its pressure corrected to DFT's, to 45% of their starting temperature, and then to 300 K in a few ps. VASP, in r²SCAN at one k-point, without spin, then relaxed each glass's atoms and volume at 0 K. So fast a quench leaves more disorder than a real glass has, and the composition may really crystallise or unmix.", "cell": "Number 4 of 6. One cell's values scatter about the glass's.", "atoms_in_the_cell": {"Al": 15, "Cu": 35, "Ni": 10, "Zr": 40}, "structure": {"method": "A learned potential's quench, relaxed in r²SCAN by VASP.", "cubic_cell_side_angstrom": 11.845, "positions_angstrom": {"Al": [[6.28, 9.7, 3.77], [8.61, 5.79, 3.49], [3.33, 8.95, 7.34], [10.13, 1.76, 9.54], [1.21, 5.99, 9.87], [2.44, 5.61, 4.17], [10.13, 5.83, 5.77], [2.09, 3.44, 10.57], [4.63, 2.26, 11.09], [10.55, 0.28, 5.1], [7.54, 5.34, 9.82], [9.57, 10.03, 3.66], [7.83, 9.5, 8.93], [0.42, 1.89, 3.37], [4.85, 6.28, 0.88]], "Cu": [[4.15, 11.52, 11.76], [9.18, 10.36, 6.13], [9.13, 3.91, 1.83], [1.07, 11.41, 9.04], [6.25, 10.29, 11.21], [6.62, 4.37, 7.68], [2.88, 10.9, 1.98], [11.15, 5.8, 0.07], [2.76, 0.94, 10.1], [2.74, 2.56, 6.62], [5.27, 9.27, 9.03], [0.85, 1.13, 5.72], [0.38, 1.38, 10.82], [1.95, 8.71, 1.45], [10.81, 8.04, 4.56], [3.89, 2.65, 8.7], [5.01, 2.55, 1.88], [3.15, 6.65, 8.19], [10.47, 2.04, 6.75], [3.5, 7.3, 2.79], [8.44, 6.55, 7.79], [7.83, 8.23, 2.41], [10.38, 10.68, 0.85], [3.6, 4.07, 0.58], [6.48, 0.99, 0.16], [8.02, 2.82, 6.37], [3.8, 7.2, 5.65], [4.31, 4.73, 2.84], [9.36, 4.05, 11.01], [3.23, 10.43, 9.54], [1.19, 7.88, 3.59], [7.55, 1.83, 2.34], [0.57, 7.99, 11.36], [1.82, 3.85, 2.58], [8.12, 11.7, 10.49]], "Ni": [[1.91, 4.44, 8.15], [11.41, 5.93, 8.06], [11.62, 4.0, 9.91], [8.53, 9.17, 11.46], [2.39, 0.1, 4.16], [11.11, 11.58, 7.51], [9.86, 0.52, 2.8], [4.87, 11.77, 5.02], [7.62, 5.38, 5.69], [11.79, 0.75, 1.23]], "Zr": [[9.59, 4.16, 8.11], [7.17, 2.53, 9.64], [4.25, 4.66, 6.34], [9.96, 7.27, 10.09], [6.65, 3.99, 0.54], [9.27, 1.51, 0.42], [11.66, 3.33, 0.77], [6.54, 3.62, 4.13], [2.48, 1.56, 1.18], [7.83, 10.8, 1.54], [0.44, 10.71, 2.99], [8.12, 8.05, 5.24], [10.44, 10.53, 9.93], [0.83, 2.09, 8.3], [11.48, 5.49, 3.18], [4.58, 5.0, 9.92], [9.65, 3.06, 4.28], [0.91, 8.77, 8.87], [5.82, 6.75, 3.81], [1.85, 6.06, 0.98], [1.09, 6.89, 6.39], [3.39, 9.58, 4.41], [1.34, 10.68, 11.61], [7.65, 0.38, 4.59], [5.49, 0.13, 9.26], [0.6, 3.96, 5.74], [8.47, 6.29, 0.7], [0.51, 9.94, 5.95], [10.64, 8.14, 1.58], [5.85, 7.03, 7.53], [3.52, 2.37, 4.18], [8.43, 0.43, 7.68], [5.61, 1.77, 6.75], [3.02, 11.76, 6.99], [10.2, 8.41, 7.43], [3.41, 7.94, 10.6], [6.07, 10.21, 6.59], [6.45, 7.65, 10.81], [4.81, 9.16, 1.33], [5.18, 0.15, 2.61]]}}, "density": {"method": "The volume that VASP's r²SCAN gave after the learned potential's quench.", "known_error": "Against 31 measured amorphous metals it was 3% high on average, and its root-mean-square error in a change was 9%.", "g_per_cm3": 6.86}, "resistivity": {"method": "Calculated by the Kubo–Greenwood formula, in r²SCAN without spin, by our plane-wave PAW DFT code, at 500 eV on a shifted 3×3×3 mesh. The formula's delta function is broadened to a half-width of 0.1 eV at 1/e of its height. The conductivity is averaged over the axes. The structure is VASP's relaxed one, with no thermal motion, so the temperature enters only by the Fermi function. Spin–orbit coupling, localisation beyond the cell, and a real sample's impurities, voids and surfaces are left out.", "known_error": "It narrowly missed our bar on 93 measured amorphous metals with under 40% of Mn, Fe and Co. It was about 10% low on average, and the root-mean-square error of the logarithm was 26% (32% among films), against 53% for one constant. By a split made afterwards, the 71 that are based on transition metals give 21% against 28%, with 83% of clearly different pairs in the right order, where our bar is 85%. All ten that measure over 300 µΩ cm came out at 0.4 to 0.7 of that. Only one of the 93 held nitrogen, and none was a boride or phosphide of an early transition metal.", "at_300_k_microohm_cm": 183.0, "at_other_broadenings_microohm_cm": {"0.05 eV": 185.0, "0.2 eV": 174.0, "0.4 eV": 168.0}, "notes_on_the_results": {"cautions": ["Among the checked alloys that were calculated at 100 to 200 µΩ cm, one constant did as well as this method (22%), so a small difference from another such alloy may not be real."]}}, "density_of_states": {"method": "Our sums over the same levels, in r²SCAN without spin, by our plane-wave PAW DFT code, each broadened by exp(−x²/s²) with s = 0.15 eV, and counting both spins.", "known_error": "It wasn't checked against measurements. A measured Sommerfeld coefficient is larger than the bare one, by the electrons' coupling to vibrations and spins.", "at_the_fermi_level_per_ev_and_atom": 0.71}, "run_times": ["r²SCAN ground state and Kubo–Greenwood sums in our DFT code (100 atoms): 268 s on 16 vCPUs (AMD EPYC)."]}